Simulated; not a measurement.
{"formula": "K3NbS4", "space_group": "Pnma", "property": "effective masses", "method": {"name": "r²SCAN+rVV10 without spin–orbit coupling or phonons, as the bare bands' conductivity masses, averaged over each edge's carriers at 300 K", "program": "The DFT code and BoltzTraP2 26.3.1", "known_error": "In our tests against HSE06 with spin–orbit coupling, r²SCAN's mean masses were 8% off for the electrons of 12 semiconductors and 13% off for the holes of nine, which were mostly too light."}, "notes": ["A carrier's mass is the harmonic mean over directions.", "The distance to the next band is the least at one k-point, among the states within 0.1 eV of the edge.", "The remaining notes are on the crystal's structure and ground state.", "The gap in r²SCAN+rVV10 is typically 20 to 30% too narrow, by our tests."], "structure": {"cell": {"a": 9.24, "b": 10.614, "c": 9.349}, "sites": [["K", "4c", 0.1346, 0.25, 0.0827], ["K", "8d", 0.0564, 0.5443, 0.289], ["Nb", "4c", 0.2138, 0.25, 0.5139], ["S", "4c", 0.1916, 0.25, 0.7561], ["S", "4c", 0.4879, 0.25, 0.0852], ["S", "8d", 0.1661, 0.5726, 0.9479]], "relaxed_in": "r²SCAN+rVV10", "starting_structure": "a calculated one from the Materials Project"}, "values": {"electron_mass_mₑ": 2.5, "electron_masses_by_direction_mₑ": {"along a": 1.8, "along c": 2.6, "along b": 3.6}, "electron_density_of_states_mass_mₑ": 2.9, "effective_density_of_conduction_states_at_300_K_per_cm3": 1.2e+20, "conduction_bottom_at": "Γ", "distance_to_the_next_conduction_band_eV": 0.02, "hole_mass_mₑ": 2.6, "hole_masses_by_direction_mₑ": {"along b": 2.0, "along a": 2.2, "along c": 4.8}, "hole_density_of_states_mass_mₑ": 2.4, "effective_density_of_valence_states_at_300_K_per_cm3": 9.4e+19, "valence_top_at": "Γ", "distance_to_the_next_valence_band_eV": 0.03}, "ground_state": {"method": "r²SCAN+rVV10", "program": "dft", "energy_above_hull_meV_per_atom": 0, "magnetic_order": "none"}, "run_times": {"this_property": ["r²SCAN+rVV10 single point with band energies, 7 runs (32 atoms, 3×3×3 k-mesh): from 10 s (bands at 2 k-points) to 2.1 min (bands at 320 k-points) on 16 vCPUs (AMD EPYC), summing to 7.5 min.", "BoltzTraP2, band interpolation and Boltzmann transport (32 atoms, 18 bands, 378 irreducible k-points): 8 s on 4 vCPUs (Intel Xeon).", "Together these used 2.0 vCPU-hours."]}}